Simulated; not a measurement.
{"formula": "Ba4Hf3S10", "space_group": "I4/mmm", "property": "surface energy and band edges", "of": {"face": "(1 0 1)", "termination": "half a plane of S, with Ba at 0.33 Å, S at 0.68 Å, Ba at 0.98 Å and S at 1.41 Å beneath it as cut"}, "method": {"name": "r²SCAN+rVV10 on a slab", "program": "dft"}, "notes": ["The cut leaves half of one plane on each side, and a face that ends in a whole plane can have very different values.", "The cut breaks 18.0 Ba–S (3.30 to 3.54 Å) and 3.4 Hf–S (2.48 Å) bonds per nm², for the two new faces together.", "The slab is bare and stoichiometric. A learned potential (PET-OMat) chose its cut and starting positions, from which r²SCAN+rVV10 relaxed it, with its middle held.", "The values leave out spin–orbit coupling."], "caution": "Some of these results are doubtful; see the notes after them.", "structure": {"cell": {"a": 4.962, "c": 35.46}, "sites": [["Ba", "4e", 0, 0, 0.2999], ["Ba", "4e", 0, 0, 0.4322], ["Hf", "2a", 0, 0, 0], ["Hf", "4e", 0, 0, 0.1425], ["S", "4c", 0, 0.5, 0], ["S", "4e", 0, 0, 0.0703], ["S", "4e", 0, 0, 0.2125], ["S", "8g", 0, 0.5, 0.1389]], "relaxed_in": "r²SCAN+rVV10", "starting_structure": "a calculated one from the Materials Project", "slab": {"atoms": 170, "thickness_A": 24.6, "surface_cell": {"a": 9.92, "b": 18.07, "gamma": 97.9}}}, "values": {"surface_energy_J_per_m2": null, "ionisation_energy_eV": null, "electron_affinity_eV": null}, "ground_state": {"method": "r²SCAN+rVV10", "program": "dft", "energy_above_hull_meV_per_atom": 10, "magnetic_order": "none"}, "notes_on_the_results": {"notes": ["More than 3.5 Å below the face, neighbouring atoms move 0.5 Å against each other as the slab relaxes, so it may no longer be a piece of this crystal. So its figures are unreliable, and none is given as a value.", "The remaining notes are on the crystal's structure and ground state.", "At its size, the gap in r²SCAN+rVV10 is typically 20 to 40% too narrow, by our tests, and can be under half the real one."], "on_the_method": {"known_error": "None applies, since it gives no value."}}, "run_times": {"this_property": ["The learned potential PET-OMat, first guess at the structure, which DFT may not use (17 atoms): 12 s on 4 vCPUs (AMD EPYC).", "The learned potential PET-OMat, screening and relaxations of candidate slabs, 4 runs: from 77 s (at most 128 atoms, 1 face) to 11 min (at most 128 atoms, 12 faces) on 16 vCPUs (AMD EPYC), summing to 22 min.", "r²SCAN+rVV10 relaxation in a fixed cell, 7 runs (cell with vacuum): from 7 s (17 atoms, 25 k-points, 5 steps) to 7.5 min (170 atoms, 6 k-points, 8 steps) on 16 vCPUs (AMD EPYC), summing to 19 min.", "r²SCAN+rVV10 single point, 3 runs (17 atoms): from 15 s (16 k-points, cell with vacuum) to 29 s (36 k-points, cell with vacuum) on 4 vCPUs, summing to 68 s.", "r²SCAN+rVV10 single point, 9 runs: from 17 s (34 atoms, 36 k-points, cell with vacuum) to 6.1 min (170 atoms, 6 k-points, cell with vacuum) on 16 vCPUs (AMD EPYC), summing to 18 min.", "r²SCAN+rVV10 single point with band energies, 2 runs (cell with vacuum): 30 s (34 atoms, 36 k-points, bands at 17 k-points) and 4.5 min (136 atoms, 6 k-points, bands at 13 k-points) on 16 vCPUs (AMD EPYC).", "r²SCAN+rVV10 single point with band energies (17 atoms, 49 k-points, bands at 1 k-point): 14 s on 4 vCPUs (AMD EPYC).", "HSE06 single point with band energies, 2 runs (17 atoms, 49 k-points, bands at 1 k-point): 60 s to 2.2 min each on 16 vCPUs.", "HSE06 single point (17 atoms, 16 k-points, cell with vacuum): 2.5 min on 16 vCPUs (AMD EPYC).", "r²SCAN+rVV10 relaxation in a fixed cell (170 atoms, 6 k-points, cell with vacuum, 7 steps): 12 min on 16 vCPUs (AMD EPYC).", "r²SCAN+rVV10 single point, 2 runs (cell with vacuum): 36 s (85 atoms, 4 k-points) and 5.0 min (170 atoms, 6 k-points) on 16 vCPUs (AMD EPYC).", "r²SCAN+rVV10 single point with band energies, 2 runs (170 atoms, 6 k-points, bands at 10 k-points, cell with vacuum): 8.3 to 12 min each on 16 vCPUs (AMD EPYC).", "HSE06 single point (85 atoms, 4 k-points, cell with vacuum): 8.4 min on 16 vCPUs (AMD EPYC).", "Together these used 31 vCPU-hours.", "These runs were for 4 cuts of its faces together."]}}